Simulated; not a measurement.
{"material": "amorphous Ba₀.₈Ge₀.₂O₁.₂ on GaSb", "family": "amorphous insulators on silicon, germanium and other cubic channels", "design": {"channel": "GaSb", "host": "Ba", "guest": "Ge", "share": 0.2, "nitrogen": 0}, "what": "one cell of amorphous Ba₀.₈Ge₀.₂O₁.₂", "formula": "Ba36Ge9O54", "method": "Quenched from the melt with the learned potential PET-MAD, which also gave the vibrations, and relaxed with its cell in r²SCAN (our DFT code). The gap with vibrations is from one snapshot, so its difference from the gap at rest is noisy. A gap is at Γ. It passes over one filled level for every 20 anions, and up to as many empty ones that are spread over fewer than ten atoms. Our DFT code is version 0.2.0, and VASP is version 6.6.1, in our patched build r10. PET-MAD gives forces in two ways, as the gradient of its energy and by a quicker direct prediction, which needn't agree with it. This cell was quenched with the gradient, and the glasses in the method's own check against measurements with the direct forces. The optical permittivity is from r²SCAN in VASP.", "check_against_measurements": {"summary": "This method failed its check, against internal photoemission from one group on 12 channels and photoemission from seven groups on silicon. Between channels, a change in the insulator's conduction edge over the channel's valence edge was 0.68 eV off (root mean square), where 0.5 was allowed and predicting no change gives 0.70. A change of insulator was 0.69 eV off for electrons, against 0.64, and 0.87 for holes, against 0.92. Without silica, both were about twice as far off as predicting no change. Against internal photoemission, the conduction edges of insulators other than silica lay 0.5 eV too low on silicon, on average, and 0.5 eV too high on germanium. Barriers for holes were 0.7 eV too high on average, and Al₂O₃'s and HfO₂'s on silicon 0.9 to 2.3 eV too high. Nine of the alloy channels weren't compared, SiGe among them. The channel's gap, which the barrier for electrons subtracts, is unchecked, as are the density, the permittivity and the bonds.", "properties": {}}, "caveats": ["By our own rule, a cell is partly crystallised if its cations' strongest Bragg peak is over half a perfect crystal's. Glassy ones have 0.15 to 0.4 of it, and some lie between.", "The hybrid's gaps of these glasses can miss those of real films by about 2 eV either way. Silica's is 9.9 eV against a measured 8.9 (Afanas'ev and Stesmans, 2000)."], "quench_ps": 13.8, "partly_crystallised": false, "density_g_cm3": 5.166, "optical_permittivity_zz": 3.341, "gap_ev": {"r2scan": 2.844, "hse06": 3.752, "dielectric_dependent_pbe0": 4.878, "dielectric_dependent_pbe0_with_vibrations": 4.573}, "cations": {"Ba": {"anions_around": 5.639, "median_bond_angstrom": 2.725}, "Ge": {"anions_around": 4.0, "median_bond_angstrom": 1.766}}, "largest_force_left_ev_angstrom": 0.039, "structure_from_learned_potential": {"lattice_angstrom": [[12.842, 0.0, 0.0], [0.0, 12.842, 0.0], [0.0, 0.0, 12.842]], "sites_fractional": [["Ba", 0.1047, 0.4733, 0.1268], ["O", 0.24, 0.3049, 0.3842], ["O", 0.5602, 0.1129, 0.5268], ["Ba", 0.3948, 0.6075, 0.2037], ["Ba", 0.3498, 0.8767, 0.3021], ["Ba", 0.4163, 0.3951, 0.9546], ["Ba", 0.9136, 0.846, 0.6729], ["Ba", 0.6379, 0.8214, 0.1847], ["O", 0.7317, 0.7473, 0.6178], ["O", 0.7516, 0.0032, 0.9422], ["O", 0.9695, 0.4451, 0.3792], ["Ba", 0.1819, 0.2481, 0.7054], ["O", 0.032, 0.0273, 0.7108], ["Ge", 0.423, 0.8469, 0.8178], ["O", 0.8823, 0.4928, 0.0897], ["Ba", 0.051, 0.2576, 0.4169], ["Ba", 0.5905, 0.5853, 0.4001], ["O", 0.9585, 0.0258, 0.0185], ["Ba", 0.0729, 0.5348, 0.52], ["Ba", 0.9808, 0.4193, 0.8542], ["O", 0.6948, 0.962, 0.3507], ["O", 0.4902, 0.787, 0.7146], ["Ge", 0.1331, 0.7757, 0.1523], ["O", 0.9031, 0.8568, 0.8822], ["Ba", 0.5618, 0.0908, 0.2992], ["Ba", 0.5861, 0.8666, 0.4888], ["Ge", 0.8601, 0.9337, 0.9909], ["O", 0.6022, 0.2829, 0.3305], ["Ba", 0.927, 0.2181, 0.0684], ["Ba", 0.8778, 0.5762, 0.2777], ["Ba", 0.3223, 0.2895, 0.2178], ["O", 0.1442, 0.123, 0.5457], ["Ge", 0.1771, 0.2147, 0.9659], ["O", 0.4661, 0.9759, 0.8366], ["Ba", 0.3375, 0.1143, 0.4736], ["Ba", 0.3417, 0.4268, 0.5063], ["O", 0.1008, 0.7979, 0.0209], ["Ba", 0.3792, 0.9646, 0.0335], ["O", 0.533, 0.3349, 0.1204], ["O", 0.7899, 0.2735, 0.9224], ["Ba", 0.8673, 0.11, 0.8003], ["O", 0.7756, 0.9782, 0.692], ["O", 0.2931, 0.4941, 0.0815], ["O", 0.0609, 0.2298, 0.891], ["O", 0.149, 0.2702, 0.0892], ["Ba", 0.8622, 0.0011, 0.2545], ["Ba", 0.9344, 0.6828, 0.0039], ["Ge", 0.0723, 0.0125, 0.5792], ["O", 0.2047, 0.6673, 0.4739], ["O", 0.2092, 0.0828, 0.9936], ["Ge", 0.7051, 0.3156, 0.8202], ["Ge", 0.5644, 0.3823, 0.2452], ["Ba", 0.4984, 0.1464, 0.7185], ["O", 0.1433, 0.8953, 0.5734], ["O", 0.2677, 0.7477, 0.142], ["Ba", 0.606, 0.5837, 0.7067], ["Ba", 0.111, 0.945, 0.8843], ["O", 0.4593, 0.5784, 0.8809], ["O", 0.512, 0.495, 0.5564], ["O", 0.5767, 0.2931, 0.8625], ["O", 0.0495, 0.6752, 0.1985], ["O", 0.9328, 0.6825, 0.5362], ["O", 0.8061, 0.259, 0.4778], ["O", 0.0782, 0.5547, 0.9426], ["O", 0.1248, 0.8809, 0.2402], ["O", 0.6717, 0.4697, 0.24], ["Ba", 0.7662, 0.0728, 0.5222], ["O", 0.831, 0.8547, 0.0985], ["Ba", 0.2499, 0.6508, 0.9454], ["Ba", 0.3066, 0.7873, 0.5927], ["O", 0.7619, 0.7069, 0.3937], ["Ba", 0.7023, 0.4786, 0.0291], ["O", 0.9812, 0.1696, 0.2588], ["Ba", 0.8543, 0.3901, 0.6025], ["O", 0.7434, 0.4454, 0.7961], ["O", 0.3708, 0.2597, 0.6189], ["O", 0.7491, 0.5436, 0.5388], ["Ba", 0.1416, 0.0737, 0.1917], ["O", 0.5341, 0.9811, 0.131], ["O", 0.3317, 0.0831, 0.2623], ["Ba", 0.6017, 0.3067, 0.5288], ["O", 0.759, 0.1504, 0.172], ["O", 0.9636, 0.9846, 0.4982], ["O", 0.5083, 0.7561, 0.3239], ["O", 0.2891, 0.8319, 0.8231], ["Ge", 0.7961, 0.6715, 0.5217], ["O", 0.4698, 0.7907, 0.9418], ["O", 0.5514, 0.6368, 0.0821], ["Ba", 0.8091, 0.3032, 0.2949], ["O", 0.6631, 0.6743, 0.8986], ["O", 0.0506, 0.3925, 0.6658], ["Ba", 0.6718, 0.8672, 0.8099], ["O", 0.2777, 0.2688, 0.8923], ["O", 0.3933, 0.9179, 0.4795], ["Ba", 0.6345, 0.1411, 0.0318], ["O", 0.4545, 0.4403, 0.3061], ["Ge", 0.5371, 0.6667, 0.9505], ["Ba", 0.0635, 0.7964, 0.416], ["O", 0.7265, 0.2424, 0.7052]]}, "structure_after_r2scan": {"lattice_angstrom": [[12.707, 0.105, 0.342], [0.105, 12.835, 0.061], [0.342, 0.061, 12.745]], "sites_fractional": [["Ba", 0.0966, 0.4578, 0.1275], ["O", 0.2137, 0.3618, 0.4034], ["O", 0.5606, 0.1189, 0.5242], ["Ba", 0.3492, 0.6216, 0.2468], ["Ba", 0.3674, 0.894, 0.3068], ["Ba", 0.4031, 0.3885, 0.9803], ["Ba", 0.9114, 0.8334, 0.6635], ["Ba", 0.6411, 0.8156, 0.2035], ["O", 0.7352, 0.7322, 0.6205], ["O", 0.7354, 0.9899, 0.9457], ["O", 0.9749, 0.4451, 0.3194], ["Ba", 0.1698, 0.2355, 0.6969], ["O", 0.0288, 0.041, 0.7034], ["Ge", 0.4188, 0.8396, 0.8014], ["O", 0.8895, 0.4919, 0.0582], ["Ba", 0.0467, 0.2421, 0.4156], ["Ba", 0.5807, 0.5884, 0.4088], ["O", 0.9461, 0.0239, 0.9914], ["Ba", 0.0837, 0.5127, 0.4637], ["Ba", 0.9923, 0.4268, 0.8539], ["O", 0.7043, 0.9652, 0.3583], ["O", 0.4924, 0.7788, 0.6998], ["Ge", 0.1255, 0.7939, 0.1471], ["O", 0.8953, 0.8483, 0.8726], ["Ba", 0.5784, 0.1004, 0.3041], ["Ba", 0.5854, 0.8724, 0.5088], ["Ge", 0.8518, 0.9255, 0.9841], ["O", 0.6084, 0.2983, 0.3411], ["Ba", 0.9294, 0.2079, 0.0563], ["Ba", 0.8674, 0.5855, 0.2541], ["Ba", 0.325, 0.3122, 0.249], ["O", 0.152, 0.107, 0.5301], ["Ge", 0.2059, 0.207, 0.958], ["O", 0.4591, 0.9672, 0.8251], ["Ba", 0.3554, 0.1147, 0.4876], ["Ba", 0.3251, 0.4408, 0.5488], ["O", 0.1062, 0.8037, 0.0118], ["Ba", 0.3847, 0.9449, 0.0327], ["O", 0.5404, 0.3366, 0.1292], ["O", 0.783, 0.2626, 0.9213], ["Ba", 0.8529, 0.0972, 0.7949], ["O", 0.7685, 0.967, 0.6865], ["O", 0.2852, 0.5062, 0.1079], ["O", 0.0856, 0.2449, 0.9008], ["O", 0.2119, 0.2715, 0.0792], ["Ba", 0.8763, 0.9951, 0.2511], ["Ba", 0.9463, 0.683, 0.9931], ["Ge", 0.0704, 0.0053, 0.5731], ["O", 0.2164, 0.6657, 0.4362], ["O", 0.2131, 0.0714, 0.9869], ["Ge", 0.6986, 0.3097, 0.8234], ["Ge", 0.5715, 0.3932, 0.2488], ["Ba", 0.4749, 0.1583, 0.7467], ["O", 0.123, 0.8771, 0.5847], ["O", 0.2654, 0.789, 0.1495], ["Ba", 0.6009, 0.5832, 0.7169], ["Ba", 0.1135, 0.9443, 0.8695], ["O", 0.4669, 0.566, 0.9071], ["O", 0.5005, 0.5007, 0.575], ["O", 0.5693, 0.2897, 0.8747], ["O", 0.0567, 0.6804, 0.1917], ["O", 0.934, 0.6665, 0.5192], ["O", 0.8426, 0.2574, 0.4763], ["O", 0.0968, 0.5557, 0.9294], ["O", 0.0839, 0.8979, 0.2295], ["O", 0.6806, 0.4777, 0.2335], ["Ba", 0.7656, 0.0785, 0.5237], ["O", 0.835, 0.8494, 0.0983], ["Ba", 0.2599, 0.6542, 0.9583], ["Ba", 0.3003, 0.7751, 0.5832], ["O", 0.7574, 0.7039, 0.3908], ["Ba", 0.703, 0.4747, 0.0184], ["O", 0.9956, 0.172, 0.2411], ["Ba", 0.8554, 0.3893, 0.6113], ["O", 0.7362, 0.4395, 0.799], ["O", 0.3686, 0.2685, 0.6221], ["O", 0.7459, 0.5322, 0.5304], ["Ba", 0.1659, 0.081, 0.1925], ["O", 0.5216, 0.9692, 0.1549], ["O", 0.3359, 0.1102, 0.2878], ["Ba", 0.5907, 0.3127, 0.5414], ["O", 0.7604, 0.1498, 0.1727], ["O", 0.9658, 0.9851, 0.4896], ["O", 0.5057, 0.7638, 0.353], ["O", 0.284, 0.8199, 0.8044], ["Ge", 0.7954, 0.6598, 0.515], ["O", 0.4624, 0.7839, 0.926], ["O", 0.5166, 0.6704, 0.1069], ["Ba", 0.8169, 0.3081, 0.2922], ["O", 0.6617, 0.6679, 0.9229], ["O", 0.0533, 0.3889, 0.6503], ["Ba", 0.6676, 0.8548, 0.8141], ["O", 0.3092, 0.2389, 0.8675], ["O", 0.3872, 0.9215, 0.4949], ["Ba", 0.6319, 0.1425, 0.0396], ["O", 0.4599, 0.4562, 0.3094], ["Ge", 0.5298, 0.6666, 0.9715], ["Ba", 0.0622, 0.7908, 0.4067], ["O", 0.7192, 0.2398, 0.7052]]}, "run_times": ["r²SCAN and HSE06 on the channel's crystal in our DFT code (8 atoms): 64 s on 16 vCPUs (AMD EPYC).", "melt and quench of the insulator on the channel with PET-MAD, 10 runs (243 atoms): 666 to 3,093 s each on 16 vCPUs (AMD EPYC, Intel Xeon).", "r²SCAN relaxation of the stack in our DFT code, 10 runs (243 atoms): 465 to 885 s each on 16 vCPUs (AMD EPYC, Intel Xeon).", "melt, quench and vibrations of the glass with PET-MAD, on its energy's gradient, 6 runs (99 atoms): 2,033 to 2,617 s each on 4 vCPUs (Intel Xeon).", "r²SCAN relaxation of the glass in our DFT code, 6 runs (99 atoms): 360 to 919 s each on 16 vCPUs (AMD EPYC, Intel Xeon).", "levels of the glass in our DFT code, once with HSE06 and twice with dielectric-dependent PBE0, 6 runs (99 atoms): 356 to 671 s each on 16 vCPUs (AMD EPYC, Intel Xeon)."]}